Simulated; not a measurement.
{"formula": "ZrSi2", "space_group": "Cmcm", "property": "lattice thermal conductivity", "of": {"temperature_K": 300}, "method": {"name": "the phonons' Boltzmann equation with three-phonon, four-phonon and isotope scattering but none by electrons, and wave-like tunnelling between branches, on forces from r²SCAN", "program": "The DFT code, phono3py 4.13 and FourPhonon 1.3, with our own scripts for the force constants", "known_error": "In our test on six metals, against the lattice's part in published calculations that have the electrons' scattering, three came within 15% and three were about 2 to 4 times too high, and four carbides and nitrides that we checked for their high values were 4 to 9 times too high."}, "notes": ["The conductivity is a mean over directions, for the perfect lattice as it is at 0 K, whether or not that survives to this temperature.", "The force constants were fitted to the forces in 156 randomly displaced supercells, without the long-range forces of Born charges, which need a gap.", "In r²SCAN the crystal has no gap, or one of under 0.1 eV. Heat that electrons carry, which is most of a good metal's, is left out, and so is their scattering of phonons. In our test, InAs, InSb and black phosphorus, whose calculated gaps are under 0.1 eV, came within 13% of their measured conductivities. Cu, TiC and θ-TaN came within 15% of the lattice's part in published calculations that have that scattering, but W was 4 times as high. Al was about 2 to 3.5 times as high as published even without it.", "The strongest bonds set the cubic forces' share, which says little of a loosely held atom.", "The carriers' medians are weighted by the heat that each mode carries, and that of the free path needn't be the product of the other two. These medians follow whichever modes still carry the heat, so more scattering can raise them.", "The carriers' speed along a direction is only its part that way, and the figures that name no direction are of the mean.", "Branches are counted from the lowest at each wavevector.", "The phonons' mesh has 1,734 wavevectors, and a listed mode's share of the heat is that of all its equivalent wavevectors together. The modes nearest Γ also stand for the longer waves that the mesh misses, so their shares, and those of the lowest frequencies, depend on the mesh.", "Tunnelling between branches is in the conductivity, and is left out of the shares of the heat and of the medians. Tunnelling isn't calculated again for any figure in grains, with one isotope or without four-phonon scattering.", "The grains' walls are taken to scatter every phonon.", "The heat capacity and the diffusivity too are the vibrations' alone.", "The supercells' electrons are smeared by 0.2 eV, which weakens any anomaly that comes from the Fermi surface.", "Wavevectors q are in the reciprocal axes of the conventional cell."], "values": {"conductivity_W_per_m_K": 23, "conductivity_by_axis_W_per_m_K": {"a": 25, "b": 13, "c": 30}, "isotopically_pure_conductivity_W_per_m_K": 25, "conductivity_in_100_nm_grains_W_per_m_K": 14, "lattice_thermal_diffusivity_mm2_per_s": 10, "isochoric_heat_capacity_MJ_per_m3_K": 2.16, "heat_carriers": {"median_free_path_nm": 44, "median_speed_km_per_s": 3.7, "median_lifetime_ps": 11, "percent_of_heat_capacity_that_carries_half_the_heat": 2.6}, "heat_carriers_along_the_best_direction": {"median_speed_km_per_s": 2.8, "median_lifetime_ps": 9.7, "percent_of_heat_capacity_that_carries_half_the_heat": 3.0}, "heat_carriers_along_the_worst_direction": {"median_speed_km_per_s": 3.4, "median_lifetime_ps": 25, "percent_of_heat_capacity_that_carries_half_the_heat": 0.28}, "frequency_below_which_heat_is_carried_cm-1": {"50%": 123, "90%": 241}, "percent_of_heat_by_frequency_cm-1": {"0 to 50": 19, "50 to 100": 23, "100 to 150": 21, "150 to 200": 18, "200 to 250": 12, "250 to 300": 6, "over 300": 2}, "percent_of_heat_by_branch": {"1": 24, "2": 16, "3": 26, "4": 6, "5": 6, "6": 3, "7 to 18": 19}, "modes_that_carry_the_most_heat": [{"branch": 3, "at": "q = (1/17, 0, 0)", "equivalent_wavevectors": 2, "frequency_cm-1": 37, "speed_km_per_s": 7.0, "lifetime_ps": 180, "percent_of_heat": 2.9}, {"branch": 3, "at": "q = (0, 0, 1/17)", "equivalent_wavevectors": 2, "frequency_cm-1": 41, "speed_km_per_s": 7.6, "lifetime_ps": 140, "percent_of_heat": 2.5}, {"branch": 3, "at": "q = (0, 1/3, 0)", "equivalent_wavevectors": 2, "frequency_cm-1": 46, "speed_km_per_s": 6.0, "lifetime_ps": 110, "percent_of_heat": 2.0}, {"branch": 1, "at": "q = (1/17, 0, 1/17)", "equivalent_wavevectors": 4, "frequency_cm-1": 31, "speed_km_per_s": 4.0, "lifetime_ps": 160, "percent_of_heat": 1.5}, {"branch": 1, "at": "q = (1/17, 1/3, 0)", "equivalent_wavevectors": 4, "frequency_cm-1": 34, "speed_km_per_s": 3.7, "lifetime_ps": 130, "percent_of_heat": 1.4}, {"branch": 3, "at": "q = (1/17, 1/3, 0)", "equivalent_wavevectors": 4, "frequency_cm-1": 65, "speed_km_per_s": 6.9, "lifetime_ps": 37, "percent_of_heat": 1.3}, {"branch": 3, "at": "q = (0, 1/3, 1/17)", "equivalent_wavevectors": 4, "frequency_cm-1": 64, "speed_km_per_s": 6.9, "lifetime_ps": 35, "percent_of_heat": 1.2}, {"branch": 3, "at": "q = (1/17, 1/3, 1/17)", "equivalent_wavevectors": 8, "frequency_cm-1": 78, "speed_km_per_s": 7.2, "lifetime_ps": 18, "percent_of_heat": 1.2}], "heat_capacity_weighted_anharmonic_linewidth_percent_of_frequency": 0.55, "cubic_forces_at_classical_thermal_displacements_percent_of_harmonic": 14, "four_phonon_percent_of_heat_carrying_phonons_scattering": 7, "tunnelling_percent_of_conductivity": 1}, "measured": ["Measured: thermal conductivity 0.15 W/(cm K) (orthorhombic).", "Measured: thermal conductivity 15.6 W/(m K) (293 K)."], "structure": {"cell": {"a": 3.684, "b": 14.891, "c": 3.666}, "sites": [["Zr", "4c", 0, 0.106, 0.25], ["Si", "4c", 0, 0.4484, 0.25], ["Si", "4c", 0, 0.7498, 0.25]], "relaxed_in": "r²SCAN", "starting_structure": "a measured one from the Crystallography Open Database"}, "ground_state": {"method": "r²SCAN", "program": "dft", "energy_above_hull_meV_per_atom": 0, "magnetic_order": "none"}, "notes_on_the_results": {"notes": ["The conductivity would be 11% higher without four-phonon scattering, and unchanged in the relaxation-time approximation.", "Our own correction for the longest sound waves, which phono3py's mesh samples poorly, gives 9% of the conductivity.", "A separate calculation of its harmonic spectrum, by frozen waves, found no imaginary mode at its own wavevectors."]}, "run_times": {"this_property": ["Drawing of randomly displaced supercells: 1 s on 4 vCPUs (Intel Xeon).", "r²SCAN single point, 154 runs: from 4 s (18 atoms, 60 k-points) to 33 s (30 atoms, 42 k-points) on 16 vCPUs, summing to 26 min.", "r²SCAN single point, 6 runs (18 atoms, 45 k-points): 8 to 19 s each on 4 vCPUs, summing to 85 s.", "phono3py and FourPhonon, phonon Boltzmann transport with three-phonon scattering and randomly sampled four-phonon processes, after a fit of force constants to given forces (6 atoms, 1,734 three-phonon q-points): 3.3 min on 16 vCPUs (Intel Xeon).", "Together these used 7.9 vCPU-hours."]}}